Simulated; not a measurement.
{"formula": "Mg2CdSeS2", "space_group": "Cmc2_1", "property": "piezoelectric response", "method": {"name": "r²SCAN+rVV10, from the Berry phases and stresses of strained cells, the Born charges and the vibrations at Γ, at 0 K, with the response to a field in r²SCAN", "program": "dft", "known_error": "In our tests of r²SCAN on three crystals like wurtzite, d₃₃ was 2 to 20% from the measured one, and a soft crystal's coefficients, or those whose electrons' and atoms' parts largely cancel, can be much further off."}, "notes": ["The coefficients are the independent ones of one domain, in Voigt's notation, with x along a and y in the plane of a and b. e is for a held strain, and d for a free crystal.", "The remaining notes are on the crystal's structure and ground state.", "The gap in r²SCAN+rVV10 is typically 20 to 30% too narrow, by our tests."], "structure": {"cell": {"a": 12.379, "b": 7.112, "c": 6.644}, "sites": [["Mg", "8b", 0.1739, 0.1601, 0], ["Cd", "4a", 0, 0.3201, 0.4829], ["Se", "4a", 0, 0.3205, 0.8823], ["S", "8b", 0.1735, 0.1604, 0.3684]], "relaxed_in": "r²SCAN+rVV10", "starting_structure": "a calculated one from the Alexandria database"}, "values": {"largest_longitudinal_e_C_per_m2": 0.52, "largest_longitudinal_d_pC_per_N": 10.9, "largest_shear_d_pC_per_N": 15.3, "size_of_hydrostatic_d_pC_per_N": 0.5, "largest_longitudinal_g_mV_m_per_N": 142, "largest_thickness_coupling_k2_percent": 4.3, "largest_shear_thickness_coupling_k2_percent": 7.0, "largest_clamped_film_e31f_C_per_m2": 0.48, "largest_harvesting_figure_GPa": 3.2, "e_C_per_m2": {"e15": -0.2, "e24": -0.21, "e31": -0.23, "e32": -0.23, "e33": 0.52}, "d_pC_per_N": {"d15": -12.7, "d24": -12.9, "d31": -5.1, "d32": -5.2, "d33": 10.9}, "elastic_constants_GPa": {"C11": 84.1, "C12": 49.3, "C13": 42.5, "C22": 83.0, "C23": 42.2, "C33": 88.4, "C44": 16.0, "C55": 15.9, "C66": 17.3}}, "ground_state": {"method": "r²SCAN+rVV10", "program": "dft", "energy_above_hull_meV_per_atom": 59, "magnetic_order": "none"}, "notes_on_the_results": {"notes": ["The longitudinal e is largest in size along c, at +0.52 C/m². Of that, −0.50 comes from the electrons with the atoms held, and +1.02 from the atoms' shifts.", "A plate's most nearly longitudinal thickness vibration has a coupling k² of up to 4.3%, with the plate's normal along c. Along it, the static permittivity with the cell held is 7.7, and the stiffness against stretching is 88 GPa. A shear thickness vibration's k² is up to 7.0%, with the normal along (x, y, z) = (0.00, 0.53, 0.85). Its motion is along (x, y, z) = (0.00, 0.88, −0.47), with an e of 0.32 C/m² in size and a stiffness at zero field of 20.5 GPa. The static permittivity along that normal is 7.5.", "In a film that its substrate holds in the plane, the transverse coefficient e₃₁,f, which is the charge on its faces for a stretch in the plane, is up to 0.48 C/m² in size, with the film's normal along c. With that normal, e₃₁,f is −0.48 C/m² for a stretch along (x, y, z) = (1.00, 0.00, 0.00), against −0.47 for one across that. Of the −0.48, +0.50 comes from the electrons with the atoms held, and −0.98 from the atoms' shifts. The harvesting figure e₃₁,f²/ε is up to 3.2 GPa, with the normal along c, where the film's relative permittivity is 8.1.", "In size, the largest longitudinal d is 10.9 pC/N, along c. The largest voltage coefficient g of a plate with electrodes on its faces, which is d over the free crystal's permittivity, both along its normal, is 142 mV m/N, along c. The largest shear coefficient of any cut is 15.3 pC/N in size, with the field along (x, y, z) = (0.00, 0.51, 0.86), and the shear in a plane that contains the field. The hydrostatic coefficient, which is the polarisation that an equal pressure on all sides gives, is 0.5 pC/N in size. For a field along the polar axis, in whichever sense gives the larger result, the least of the three principal strain coefficients is −5.2 pC/N."]}, "run_times": {"this_property": ["r²SCAN+rVV10 finite-difference Γ-point phonons with their ground state (12 atoms, 72 k-points): 1.9 min on 16 vCPUs (AMD EPYC).", "r²SCAN DFPT permittivity and Born charges with their ground state (12 atoms, 72 k-points, further k-points of its own for the field's response): 50 s on 16 vCPUs (Intel Xeon).", "r²SCAN+rVV10 single point with Berry-phase polarisation, 7 runs (12 atoms, 4×4×4 k-mesh): 59 to 74 s each on 4 vCPUs (AMD EPYC), summing to 8.1 min.", "Together these used 76 vCPU-minutes."]}}